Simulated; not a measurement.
{"material": "Cr(110) on Ca-ended CaTiO₃(010) (orthorhombic perovskite structure)", "family": "metal films on oxides and halides", "design": {"metal": "Cr(110)", "substrate": "CaTiO3(010):Ca"}, "interface": "Cr(110) on Ca-ended CaTiO₃(010) (orthorhombic perovskite structure)", "metal_structure": "bcc", "model": "A clean film on a clean face, at 0 K. It is strained to a common cell with at least six of its atoms to a layer, and never to a smaller one or a multiple of that, even where the two lattices match, so it usually meets the face at many different sites. The work of adhesion is the work to part them, or twice the metal's surface energy if that is less. The contact angle follows from it by the Young–Dupré equation.", "method": "r²SCAN+rVV10 with PAW at 450 eV, in our DFT code. The learned potential PET-MAD searched for the face's reconstruction and the film's placing, and DFT relaxed the lowest that it found, with the ceramic's lower half held and the film's outer layers rigid. There is no dipole correction. Each material's crystal and surface energy, and an insulator's band edges, were calculated once beforehand, and aren't among this design's timed runs.", "check_against_measurements": {"summary": "The work of adhesion was compared with published wetting, mostly read at second hand (Harding 1970, Ogino 1973, Li 1992, Gladkikh 2015, and others). Nearly all is of liquid drops, whose works were divided by 0.78, the median ratio of the liquids' measured tensions to the calculated surface energies. On 46 pairs, changes were 0.73 J/m² off, against 0.84 for predicting none, but changes of substrate alone were no better than predicting none, and Fe, Co and Ni on silica came out about 1 J/m² too low. So the least change is supported only for a change of metal. A single contact angle, fitted to all pairs, does better, at 0.60. Pairs that reacted in the laboratory were left out, though some are allowed here, such as Ti on MgO. The angle was not scored, and the height and the barrier are unchecked. Three pairs that were found later, on Y₂O₃ and BaTiO₃, were missed by 0.4 to 0.6 J/m², and leave those figures nearly as they are. Only 16 of the listed crystals were compared, so the rest are unchecked, as are films of Sb, Bi and compounds.", "properties": {"work of adhesion": {"bar": "missed, with an error in a change of 0.73 J/m² where at most 0.45 was allowed, and 73% of signs right where 80% were needed", "least_change_taken_as_resolved": "0.8 J/m²"}}, "failed": {"a work of adhesion's change between two substrates": "an error in a change of 0.68 J/m², against a bar of 0.45 and 0.60 for predicting no change"}}, "known_limit": "The work to part is the strained film's, while the metal's surface energy is the unstrained one. The contact angle, the cap on the work of adhesion and any interface energy therefore mix the two, and may be biased where the strain changes the film's area by over 5%, as it does in this cell. The size of that bias wasn't calculated.", "warnings": ["This face's ending names its highest atoms, or an ionic crystal's highest cation, which needn't make up its whole outer plane.", "A barrier below about 1 eV may be no barrier at all, since r²SCAN's Fermi level stops near its own conduction edge, which lies up to 0.8 eV below HSE06's.", "This method makes chromium far too magnetic, with 2.4 to 2.8 μB inside test films and a lattice constant of 2.945 Å in our DFT code, and 2.7 μB and 2.950 Å for the crystal in VASP, against a measured 0.62 μB and 2.884 Å (as quoted by Harris-Lee et al. 2021, arXiv:2103.02532). Held nonmagnetic, in cells of other strains, its surface energy was a quarter higher, and its work to part about 0.1 J/m² higher on three oxides and 1.0 higher on one nitride. So its values needn't be real chromium's.", "The pair was screened for reactions by a potential with no spin, which can miss this metal's.", "There is no Hubbard U, and no spin unless the metal is a magnet, so electrons that pass to the oxide's cations are poorly described."], "work_of_adhesion_J_per_m2": 1.34, "work_to_part_J_per_m2": 1.34, "work_to_part_before_sides_relax_J_per_m2": 3.05, "work_to_part_by_PET_MAD_J_per_m2": 1.14, "contact_angle_degrees": 125, "metal_surface_energy_J_per_m2": 3.13, "ceramic_surface_energy_mean_of_both_faces_J_per_m2": 1.47, "first_layer_above_highest_ceramic_atom_angstrom": 1.22, "first_layer_to_nearest_ceramic_atom": {"Cr–Ca": {"least_angstrom": 2.85, "mean_angstrom": 3.06}, "Cr–O": {"least_angstrom": 1.97, "mean_angstrom": 2.48}, "Cr–Ti": {"least_angstrom": 3.89, "mean_angstrom": 4.55}}, "in_the_top_angstrom_of_a_cell_of_the_bare_face": "2 O and 2 Ca", "area_angstrom2": 116.3, "film_principal_strains": [0.0489, 0.0045], "angle_as_laid_between_film_shortest_in_plane_bond_and_face_shortest_repeat_degrees": 0.0, "k_mesh": [5, 1, 1], "electron_barrier_with_HSE06_edges_eV": 0.09, "ceramic_HSE06_gap_on_its_mesh_eV": 3.94, "barrier_range_over_the_middle_atoms_eV": 1.29, "barrier_definition": "The bulk's HSE06 conduction edge, lined up on the electrostatic potential at the slab's middle atoms, less the slab's r²SCAN+rVV10 Fermi level. The range is the span of those atoms' line-ups. That span is between single sites of a thin, relaxed slab, and isn't the mean's error. In 173 test designs the innermost atoms alone moved the mean by at most about 0.25 eV.", "bulk_HSE06_and_r2SCAN_edges_seconds_on_16_CPUs": 83, "crystals": ["CaTiO₃ is indexed in Pnma, with a = 5.435 Å, b = 7.608 Å, c = 5.350 Å, as DFT relaxed it. It started from the Crystallography Open Database's entry 1567488, which PET-MAD relaxed first."], "structure_relaxed_by_PET_MAD": {"cell_angstrom": [[5.35, 0.0, 0.0], [0.0, 21.739, 0.0], [0.0, 0.0, 32.788]], "elements": ["Ca", "Ca", "Ca", "Ca", "Ca", "Ca", "Ca", "Ca", "O", "O", "O", "O", "O", "O", "O", "O", "O", "O", "O", "O", "O", "O", "O", "O", "Ti", "Ti", "Ti", "Ti", "Ti", "Ti", "Ti", "Ti", "O", "O", "O", "O", "O", "O", "O", "O", "Ca", "Ca", "Ca", "Ca", "Ca", "Ca", "Ca", "Ca", "O", "O", "O", "O", "O", "O", "O", "O", "O", "O", "O", "O", "O", "O", "O", "O", "Ti", "Ti", "Ti", "Ti", "Ti", "Ti", "Ti", "Ti", "O", "O", "O", "O", "O", "O", "O", "O", "Ca", "Ca", "Ca", "Ca", "Ca", "Ca", "Ca", "Ca", "O", "O", "O", "O", "O", "O", "O", "O", "O", "O", "O", "O", "O", "O", "O", "O", "Ti", "Ti", "Ti", "Ti", "Ti", "Ti", "Ti", "Ti", "O", "O", "O", "O", "O", "O", "O", "O", "Ca", "Ca", "Ca", "Ca", "Ca", "Ca", "Ca", "Ca", "O", "O", "O", "O", "O", "O", "O", "O", "O", "O", "O", "O", "O", "O", "O", "O", "Ti", "Ti", "Ti", "Ti", "Ti", "Ti", "Ti", "Ti", "O", "O", "O", "O", "O", "O", "O", "O", "Cr", "Cr", "Cr", "Cr", "Cr", "Cr", "Cr", "Cr", "Cr", "Cr", "Cr", "Cr", "Cr", "Cr", "Cr", "Cr", "Cr", "Cr", "Cr", "Cr", "Cr", "Cr", "Cr", "Cr", "Cr", "Cr", "Cr", "Cr", "Cr", "Cr", "Cr", "Cr", "Cr", "Cr", "Cr", "Cr", "Cr", "Cr", "Cr", "Cr", "Cr", "Cr", "Cr", "Cr", "Cr", "Cr", "Cr", "Cr", "Cr", "Cr", "Cr", "Cr", "Cr", "Cr", "Cr", "Cr", "Cr", "Cr", "Cr", "Cr", "Cr", "Cr", "Cr", "Cr", "Cr", "Cr", "Cr", "Cr", "Cr", "Cr", "Cr", "Cr"], "positions_angstrom": [[2.628, 21.602, 19.007], [2.773, 5.362, 18.858], [2.742, 10.724, 18.925], [2.764, 16.111, 18.888], [5.086, 18.998, 18.951], [5.333, 2.639, 18.942], [5.324, 7.958, 18.952], [5.482, 13.314, 18.923], [2.903, 19.46, 20.16], [3.018, 2.943, 19.204], [2.767, 8.234, 19.205], [3.159, 13.422, 19.165], [4.484, 17.025, 20.2], [4.947, 0.292, 19.214], [5.059, 5.677, 19.603], [5.195, 10.85, 19.201], [1.345, 17.587, 17.82], [1.501, 1.23, 17.509], [1.484, 6.62, 17.469], [1.558, 12.049, 17.423], [1.17, 20.24, 17.642], [1.158, 3.963, 17.526], [1.112, 9.29, 17.382], [1.242, 14.87, 17.613], [2.51, 19.002, 17.126], [2.675, 2.758, 17.301], [2.646, 8.167, 17.257], [2.772, 13.537, 17.283], [-0.033, 21.802, 17.344], [0.056, 5.451, 17.112], [0.036, 10.829, 17.248], [0.088, 16.314, 17.101], [3.805, 20.45, 17.174], [3.847, 4.306, 16.994], [3.792, 9.719, 17.004], [3.95, 15.124, 17.08], [4.032, 17.744, 17.219], [4.174, 1.568, 16.947], [4.19, 6.971, 17.077], [4.268, 12.409, 16.927], [2.772, 16.385, 15.201], [2.681, 0.285, 15.324], [2.727, 5.647, 15.263], [2.719, 11.077, 15.304], [5.215, 19.292, 15.262], [5.309, 2.919, 15.28], [5.331, 8.365, 15.303], [5.372, 13.7, 15.251], [2.21, 18.837, 15.364], [2.282, 2.666, 15.302], [2.319, 8.018, 15.286], [2.348, 13.588, 15.308], [0.346, 21.597, 15.34], [0.381, 5.348, 15.3], [0.384, 10.764, 15.27], [0.427, 16.284, 15.341], [4.203, 17.855, 13.742], [4.221, 1.556, 13.713], [4.256, 7.004, 13.692], [4.234, 12.436, 13.687], [3.744, 20.566, 13.759], [3.801, 4.288, 13.693], [3.786, 9.727, 13.695], [3.873, 15.142, 13.685], [-0.005, 0.018, 13.42], [-0.008, 5.438, 13.329], [-0.007, 10.823, 13.386], [0.002, 16.285, 13.312], [2.667, 19.017, 13.327], [2.669, 2.736, 13.404], [2.682, 8.137, 13.388], [2.698, 13.536, 13.384], [1.084, 20.115, 13.138], [1.108, 3.845, 13.106], [1.114, 9.275, 13.101], [1.152, 14.762, 13.128], [1.563, 17.435, 13.099], [1.552, 1.108, 13.148], [1.572, 6.547, 13.105], [1.561, 12.028, 13.128], [2.629, 21.51, 11.477], [2.629, 5.206, 11.477], [2.629, 10.641, 11.477], [2.629, 16.075, 11.477], [0.046, 18.793, 11.477], [0.046, 2.489, 11.477], [0.046, 7.923, 11.477], [0.046, 13.358, 11.477], [3.089, 19.124, 11.477], [3.089, 2.82, 11.477], [3.089, 8.255, 11.477], [3.089, 13.689, 11.477], [4.937, 16.407, 11.477], [4.937, 0.103, 11.477], [4.937, 5.537, 11.477], [4.937, 10.972, 11.477], [1.546, 17.479, 9.913], [1.546, 1.175, 9.913], [1.546, 6.61, 9.913], [1.546, 12.044, 9.913], [1.13, 20.196, 9.913], [1.13, 3.892, 9.913], [1.13, 9.327, 9.913], [1.13, 14.761, 9.913], [2.69, 18.952, 9.607], [2.69, 2.648, 9.607], [2.69, 8.082, 9.607], [2.69, 13.517, 9.607], [5.336, 21.669, 9.607], [5.336, 5.365, 9.607], [5.336, 10.8, 9.607], [5.336, 16.234, 9.607], [3.802, 20.613, 9.255], [3.802, 4.309, 9.255], [3.802, 9.744, 9.255], [3.802, 15.179, 9.255], [4.225, 17.896, 9.255], [4.225, 1.592, 9.255], [4.225, 7.027, 9.255], [4.225, 12.461, 9.255], [2.77, 16.477, 7.539], [2.77, 0.173, 7.539], [2.77, 5.608, 7.539], [2.77, 11.042, 7.539], [5.256, 19.194, 7.539], [5.256, 2.89, 7.539], [5.256, 8.325, 7.539], [5.256, 13.76, 7.539], [2.238, 18.942, 7.677], [2.238, 2.638, 7.677], [2.238, 8.073, 7.677], [2.238, 13.508, 7.677], [0.438, 21.66, 7.677], [0.438, 5.356, 7.677], [0.438, 10.79, 7.677], [0.438, 16.225, 7.677], [4.143, 17.73, 6.039], [4.143, 1.426, 6.039], [4.143, 6.86, 6.039], [4.143, 12.295, 6.039], [3.884, 20.447, 6.039], [3.884, 4.143, 6.039], [3.884, 9.578, 6.039], [3.884, 15.012, 6.039], [0.102, 0.08, 5.876], [0.102, 5.515, 5.876], [0.102, 10.95, 5.876], [0.102, 16.384, 5.876], [2.575, 19.102, 5.876], [2.575, 2.798, 5.876], [2.575, 8.232, 5.876], [2.575, 13.667, 5.876], [1.167, 20.186, 5.5], [1.167, 3.882, 5.5], [1.167, 9.316, 5.5], [1.167, 14.751, 5.5], [1.509, 17.468, 5.5], [1.509, 1.164, 5.5], [1.509, 6.599, 5.5], [1.509, 12.033, 5.5], [5.82, 3.299, 21.698], [7.379, 0.902, 21.688], [9.436, 5.652, 21.454], [5.407, 10.678, 21.135], [7.845, 8.256, 21.106], [8.616, 13.325, 21.071], [5.733, 17.722, 21.538], [7.276, 15.389, 21.655], [9.358, 20.234, 21.55], [8.21, 3.042, 21.126], [4.984, 0.457, 21.173], [6.254, 5.62, 21.335], [8.235, 10.47, 21.724], [4.758, 8.338, 21.708], [6.511, 12.912, 21.649], [8.273, 17.721, 21.397], [4.685, 15.523, 21.448], [6.739, 19.919, 21.45], [7.477, 4.518, 23.278], [9.236, 2.044, 23.253], [5.712, 6.887, 23.291], [7.382, 11.786, 23.364], [9.217, 9.345, 23.36], [5.544, 14.176, 23.342], [7.453, 18.995, 23.339], [9.186, 16.596, 23.32], [5.704, 21.351, 23.33], [6.554, 2.072, 23.357], [8.398, 21.375, 23.327], [4.697, 4.503, 23.3], [6.537, 9.331, 23.297], [8.325, 6.883, 23.24], [4.694, 11.782, 23.267], [6.519, 16.59, 23.361], [8.282, 14.204, 23.329], [4.791, 18.98, 23.321], [5.645, 3.29, 25.205], [7.428, 0.875, 25.205], [9.212, 5.706, 25.205], [5.645, 10.537, 25.205], [7.428, 8.121, 25.205], [9.212, 12.952, 25.205], [5.645, 17.783, 25.205], [7.428, 15.368, 25.205], [9.212, 20.198, 25.205], [8.32, 3.29, 25.206], [4.753, 0.875, 25.206], [6.537, 5.706, 25.206], [8.32, 10.537, 25.206], [4.753, 8.121, 25.206], [6.537, 12.952, 25.206], [8.32, 17.783, 25.206], [4.753, 15.368, 25.206], [6.537, 20.198, 25.206], [7.428, 4.498, 27.288], [9.212, 2.083, 27.288], [5.645, 6.914, 27.288], [7.428, 11.744, 27.288], [9.212, 9.329, 27.288], [5.645, 14.16, 27.288], [7.428, 18.991, 27.288], [9.212, 16.575, 27.288], [5.645, 21.406, 27.288], [6.537, 2.083, 27.288], [8.32, 21.406, 27.288], [4.753, 4.498, 27.288], [6.537, 9.329, 27.288], [8.32, 6.914, 27.288], [4.753, 11.744, 27.288], [6.537, 16.575, 27.288], [8.32, 14.16, 27.288], [4.753, 18.991, 27.288]]}, "structure_relaxed_by_DFT": {"cell_angstrom": [[5.35, 0.0, 0.0], [0.0, 21.739, 0.0], [0.0, 0.0, 32.788]], "elements": ["Ca", "Ca", "Ca", "Ca", "Ca", "Ca", "Ca", "Ca", "O", "O", "O", "O", "O", "O", "O", "O", "O", "O", "O", "O", "O", "O", "O", "O", "Ti", "Ti", "Ti", "Ti", "Ti", "Ti", "Ti", "Ti", "O", "O", "O", "O", "O", "O", "O", "O", "Ca", "Ca", "Ca", "Ca", "Ca", "Ca", "Ca", "Ca", "O", "O", "O", "O", "O", "O", "O", "O", "O", "O", "O", "O", "O", "O", "O", "O", "Ti", "Ti", "Ti", "Ti", "Ti", "Ti", "Ti", "Ti", "O", "O", "O", "O", "O", "O", "O", "O", "Ca", "Ca", "Ca", "Ca", "Ca", "Ca", "Ca", "Ca", "O", "O", "O", "O", "O", "O", "O", "O", "O", "O", "O", "O", "O", "O", "O", "O", "Ti", "Ti", "Ti", "Ti", "Ti", "Ti", "Ti", "Ti", "O", "O", "O", "O", "O", "O", "O", "O", "Ca", "Ca", "Ca", "Ca", "Ca", "Ca", "Ca", "Ca", "O", "O", "O", "O", "O", "O", "O", "O", "O", "O", "O", "O", "O", "O", "O", "O", "Ti", "Ti", "Ti", "Ti", "Ti", "Ti", "Ti", "Ti", "O", "O", "O", "O", "O", "O", "O", "O", "Cr", "Cr", "Cr", "Cr", "Cr", "Cr", "Cr", "Cr", "Cr", "Cr", "Cr", "Cr", "Cr", "Cr", "Cr", "Cr", "Cr", "Cr", "Cr", "Cr", "Cr", "Cr", "Cr", "Cr", "Cr", "Cr", "Cr", "Cr", "Cr", "Cr", "Cr", "Cr", "Cr", "Cr", "Cr", "Cr", "Cr", "Cr", "Cr", "Cr", "Cr", "Cr", "Cr", "Cr", "Cr", "Cr", "Cr", "Cr", "Cr", "Cr", "Cr", "Cr", "Cr", "Cr", "Cr", "Cr", "Cr", "Cr", "Cr", "Cr", "Cr", "Cr", "Cr", "Cr", "Cr", "Cr", "Cr", "Cr", "Cr", "Cr", "Cr", "Cr"], "positions_angstrom": [[2.644, 21.628, 19.003], [2.832, 5.381, 18.81], [2.768, 10.725, 18.896], [2.783, 16.094, 18.931], [5.094, 19.002, 18.989], [5.32, 2.642, 18.874], [5.28, 7.978, 18.908], [5.456, 13.281, 18.866], [2.866, 19.53, 20.207], [3.034, 2.961, 19.146], [2.844, 8.273, 19.17], [3.157, 13.378, 19.17], [4.462, 17.06, 20.27], [4.937, 0.304, 19.198], [4.997, 5.738, 19.801], [5.157, 10.843, 19.114], [1.366, 17.576, 17.86], [1.508, 1.228, 17.501], [1.467, 6.628, 17.514], [1.574, 12.03, 17.396], [1.165, 20.23, 17.658], [1.169, 3.987, 17.519], [1.097, 9.268, 17.357], [1.253, 14.867, 17.635], [2.515, 19.0, 17.144], [2.677, 2.758, 17.263], [2.635, 8.175, 17.237], [2.766, 13.534, 17.302], [-0.023, 21.791, 17.325], [0.085, 5.457, 17.038], [0.031, 10.824, 17.187], [0.097, 16.315, 17.126], [3.796, 20.456, 17.166], [3.888, 4.299, 16.952], [3.786, 9.716, 16.928], [3.972, 15.117, 17.12], [4.048, 17.75, 17.255], [4.177, 1.565, 16.906], [4.183, 6.948, 17.05], [4.27, 12.414, 16.879], [2.777, 16.379, 15.213], [2.69, 0.291, 15.312], [2.765, 5.65, 15.224], [2.727, 11.113, 15.276], [5.22, 19.29, 15.258], [5.302, 2.91, 15.247], [5.317, 8.378, 15.267], [5.367, 13.721, 15.233], [2.206, 18.826, 15.392], [2.273, 2.687, 15.312], [2.296, 7.993, 15.29], [2.348, 13.624, 15.33], [0.355, 21.595, 15.366], [0.439, 5.365, 15.277], [0.409, 10.765, 15.265], [0.431, 16.291, 15.372], [4.21, 17.859, 13.746], [4.215, 1.553, 13.716], [4.251, 6.997, 13.695], [4.231, 12.436, 13.694], [3.749, 20.57, 13.766], [3.823, 4.282, 13.694], [3.79, 9.723, 13.702], [3.868, 15.147, 13.689], [-0.008, 0.006, 13.419], [0.006, 5.438, 13.311], [-0.0, 10.84, 13.381], [0.004, 16.298, 13.317], [2.667, 19.016, 13.337], [2.672, 2.728, 13.4], [2.678, 8.149, 13.392], [2.698, 13.561, 13.394], [1.087, 20.121, 13.137], [1.119, 3.853, 13.085], [1.115, 9.277, 13.088], [1.145, 14.758, 13.124], [1.565, 17.436, 13.094], [1.549, 1.118, 13.148], [1.57, 6.556, 13.072], [1.562, 12.029, 13.125], [2.629, 21.51, 11.477], [2.629, 5.206, 11.477], [2.629, 10.641, 11.477], [2.629, 16.075, 11.477], [0.046, 18.793, 11.477], [0.046, 2.489, 11.477], [0.046, 7.923, 11.477], [0.046, 13.358, 11.477], [3.089, 19.124, 11.477], [3.089, 2.82, 11.477], [3.089, 8.255, 11.477], [3.089, 13.689, 11.477], [4.937, 16.407, 11.477], [4.937, 0.103, 11.477], [4.937, 5.537, 11.477], [4.937, 10.972, 11.477], [1.546, 17.479, 9.913], [1.546, 1.175, 9.913], [1.546, 6.61, 9.913], [1.546, 12.044, 9.913], [1.13, 20.196, 9.913], [1.13, 3.892, 9.913], [1.13, 9.327, 9.913], [1.13, 14.761, 9.913], [2.69, 18.952, 9.607], [2.69, 2.648, 9.607], [2.69, 8.082, 9.607], [2.69, 13.517, 9.607], [5.336, 21.669, 9.607], [5.336, 5.365, 9.607], [5.336, 10.8, 9.607], [5.336, 16.234, 9.607], [3.802, 20.613, 9.255], [3.802, 4.309, 9.255], [3.802, 9.744, 9.255], [3.802, 15.179, 9.255], [4.225, 17.896, 9.255], [4.225, 1.592, 9.255], [4.225, 7.027, 9.255], [4.225, 12.461, 9.255], [2.77, 16.477, 7.539], [2.77, 0.173, 7.539], [2.77, 5.608, 7.539], [2.77, 11.042, 7.539], [5.256, 19.194, 7.539], [5.256, 2.89, 7.539], [5.256, 8.325, 7.539], [5.256, 13.76, 7.539], [2.238, 18.942, 7.677], [2.238, 2.638, 7.677], [2.238, 8.073, 7.677], [2.238, 13.508, 7.677], [0.438, 21.66, 7.677], [0.438, 5.356, 7.677], [0.438, 10.79, 7.677], [0.438, 16.225, 7.677], [4.143, 17.73, 6.039], [4.143, 1.426, 6.039], [4.143, 6.86, 6.039], [4.143, 12.295, 6.039], [3.884, 20.447, 6.039], [3.884, 4.143, 6.039], [3.884, 9.578, 6.039], [3.884, 15.012, 6.039], [0.102, 0.08, 5.876], [0.102, 5.515, 5.876], [0.102, 10.95, 5.876], [0.102, 16.384, 5.876], [2.575, 19.102, 5.876], [2.575, 2.798, 5.876], [2.575, 8.232, 5.876], [2.575, 13.667, 5.876], [1.167, 20.186, 5.5], [1.167, 3.882, 5.5], [1.167, 9.316, 5.5], [1.167, 14.751, 5.5], [1.509, 17.468, 5.5], [1.509, 1.164, 5.5], [1.509, 6.599, 5.5], [1.509, 12.033, 5.5], [5.654, 3.229, 21.714], [7.469, 0.843, 21.743], [9.207, 5.63, 21.503], [5.449, 10.692, 21.082], [7.544, 8.176, 21.125], [8.89, 13.099, 21.22], [5.666, 17.803, 21.662], [7.225, 15.398, 21.71], [9.344, 20.233, 21.665], [8.29, 3.122, 21.129], [4.919, 0.711, 21.224], [6.422, 5.77, 21.367], [8.177, 10.636, 21.744], [4.76, 8.219, 21.736], [6.325, 13.036, 21.698], [8.301, 17.826, 21.436], [4.537, 15.49, 21.543], [6.679, 20.058, 21.553], [7.423, 4.522, 23.58], [9.204, 2.087, 23.626], [5.642, 6.922, 23.613], [7.338, 11.798, 23.666], [9.164, 9.362, 23.656], [5.517, 14.192, 23.674], [7.422, 18.999, 23.67], [9.154, 16.602, 23.673], [5.65, 21.409, 23.65], [6.526, 2.085, 23.659], [8.352, 21.402, 23.67], [4.707, 4.513, 23.622], [6.498, 9.361, 23.628], [8.262, 6.921, 23.563], [4.67, 11.773, 23.63], [6.492, 16.612, 23.672], [8.259, 14.178, 23.641], [4.756, 19.01, 23.652], [5.61, 3.309, 25.714], [7.394, 0.894, 25.714], [9.177, 5.724, 25.714], [5.61, 10.555, 25.714], [7.394, 8.14, 25.714], [9.177, 12.971, 25.714], [5.61, 17.802, 25.714], [7.394, 15.386, 25.714], [9.177, 20.217, 25.714], [8.285, 3.309, 25.714], [4.718, 0.894, 25.714], [6.502, 5.724, 25.714], [8.285, 10.555, 25.714], [4.718, 8.14, 25.714], [6.502, 12.971, 25.714], [8.285, 17.801, 25.714], [4.718, 15.386, 25.714], [6.502, 20.217, 25.714], [7.394, 4.517, 27.796], [9.177, 2.101, 27.796], [5.61, 6.932, 27.796], [7.394, 11.763, 27.796], [9.177, 9.348, 27.796], [5.61, 14.178, 27.796], [7.394, 19.009, 27.796], [9.177, 16.594, 27.796], [5.61, 21.425, 27.796], [6.502, 2.101, 27.796], [8.285, 21.425, 27.796], [4.718, 4.517, 27.796], [6.502, 9.348, 27.796], [8.285, 6.932, 27.796], [4.718, 11.763, 27.796], [6.502, 16.594, 27.796], [8.285, 14.178, 27.796], [4.718, 19.009, 27.796]]}, "notes_on_the_results": {"warnings": ["The ceramic's highest atom, from which the height is taken, is one O that stands 1.17 Å higher than the top of the bare face. It needn't have risen alone."]}, "run_times": ["search of a film's placings with PET-MAD (232 atoms): 399 s on 16 vCPUs (AMD EPYC).", "r²SCAN+rVV10 relaxation of a slab in our DFT code (232 atoms): 1,738 s on 60 vCPUs (AMD EPYC).", "r²SCAN+rVV10 relaxation of a slab in our DFT code, 6 runs (72 to 160 atoms): 102 to 2,442 s each on 16 vCPUs (AMD EPYC, Intel Xeon).", "r²SCAN+rVV10 levels of a slab in our DFT code (232 atoms): 289 s on 60 vCPUs (AMD EPYC)."]}